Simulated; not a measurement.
{"material": "amorphous Al₀.₆Mg₀.₄O₁.₃ on Si", "family": "amorphous insulators on silicon, germanium and other cubic channels", "design": {"channel": "Si", "host": "Al", "guest": "Mg", "share": 0.4, "nitrogen": 0}, "what": "one periodic stack of amorphous Al₀.₆Mg₀.₄O₁.₃ and Si(001), with two interfaces", "formula": "Al36Mg24O94Si88", "method": "A stack is periodic, with two abrupt interfaces on Si(001), and has no native oxide, interlayer, hydrogen or fixed charge. The insulator has just enough extra anions to take the electrons of the faces' cut bonds. The insulator was melted and quenched between the faces by the learned potential PET-MAD, with every mass set to 25 u, under restraints that keep the channel whole, its back bonds free of anions, the anions apart and the film unpolarised. Then r²SCAN relaxed it for up to about eight steps at one k-point, with the channel's inner planes held, and lined up the two sides by the potentials at their atoms. The insulator's edges are medians over 6 cells of the glass alone, which PET-MAD quenched and r²SCAN relaxed. They are from PBE0 with 1/ε∞ of exact exchange, in one snapshot of PET-MAD's zero-point and 300 K vibrations. The channel's edges are HSE06's at r²SCAN's lattice, with the valence edge raised as spin–orbit coupling raises r²SCAN's. The code is our DFT code, but for the channel's lattice and spin–orbit shift and the glass's ε∞, which are VASP's.", "check_against_measurements": {"summary": "This method failed its check, against internal photoemission from one group on 12 channels and photoemission from seven groups on silicon. Between channels, a change in the insulator's conduction edge over the channel's valence edge was 0.68 eV off (root mean square), where 0.5 was allowed and predicting no change gives 0.70. A change of insulator was 0.69 eV off for electrons, against 0.64, and 0.87 for holes, against 0.92. Without silica, both were about twice as far off as predicting no change. Against internal photoemission, the conduction edges of insulators other than silica lay 0.5 eV too low on silicon, on average, and 0.5 eV too high on germanium. Barriers for holes were 0.7 eV too high on average, and Al₂O₃'s and HfO₂'s on silicon 0.9 to 2.3 eV too high. Nine of the alloy channels weren't compared, SiGe among them. The channel's gap, which the barrier for electrons subtracts, is unchecked, as are the density, the permittivity and the bonds.", "properties": {}}, "caveats": ["The potential feels no long-range field, and it sets where the ions near the interface end up, and so the interface's dipole. Melting eight pairs again in r²SCAN moved their mean barriers by up to 0.7 eV, and the standard errors leave that out.", "A stack has a gap if r²SCAN gives it over 0.3 eV at its one k-point. The others are averaged in, and the mean is unsound if they are the majority.", "By our own rule, a cell is partly crystallised if its cations' strongest Bragg peak is over half a perfect crystal's. Glassy ones have 0.15 to 0.4 of it, and some lie between.", "The hybrid's gaps of these glasses can miss those of real films by about 2 eV either way. Silica's is 9.9 eV against a measured 8.9 (Afanas'ev and Stesmans, 2000)."], "why_null": "On silicon, melts by this potential put the conduction edges of Al₂O₃, AlN and ZrO₂ 0.9 to 1.7 eV below those from internal photoemission, so such melts' barriers are left null where the cations are mostly Al or mostly Zr.", "against_photoemission": "This very pair wasn't compared. In the check's Al₂O₃ on Si, the insulator's conduction edge over the channel's valence edge is 1.37 eV below the median of 4 series of measurements (whose values span 0.6 eV), and the barrier for holes is 1.87 eV above the median of 6 series of measurements (whose values span 1.0 eV). This design may miss by another amount.", "this_stack": {"electron_barrier_ev": null, "hole_barrier_ev": null, "r2scan_gap_at_one_k_point_ev": 1.211}, "mean_of_all_stacks": {"electron_barrier_ev": null, "hole_barrier_ev": null, "percent_with_a_gap": 90.0}, "partly_crystallised": false, "strongest_bragg_peak_of_the_cations": 0.194, "mean_atom_of_the_channel_faces": {"bonds_to_insulator_anions": 2.0, "bonds_to_insulator_cations": 0.062, "bonds_along_the_face": 0.0, "share_with_under_four_bonds": 0.0}, "largest_force_left_ev_angstrom": 0.08, "quench_ps": 14.4, "structure_from_learned_potential": {"lattice_angstrom": [[10.88, 0.0, 0.0], [0.0, 10.88, 0.0], [0.0, 0.0, 31.41]], "sites_fractional": [["Si", 0.974, 0.9843, 0.4363], ["Si", 0.2802, 0.2786, 0.4338], ["Si", 0.0365, 0.5227, 0.4373], ["Si", 0.2454, 0.7457, 0.4245], ["Si", 0.5244, 0.0322, 0.428], ["Si", 0.7339, 0.2398, 0.4313], ["Si", 0.4955, 0.4834, 0.4335], ["Si", 0.7562, 0.7859, 0.4407], ["Si", 0.1296, 0.3776, 0.3916], ["Si", 0.3748, 0.133, 0.3888], ["Si", 0.1197, 0.8856, 0.3898], ["Si", 0.3887, 0.627, 0.3886], ["Si", 0.6307, 0.3802, 0.3881], ["Si", 0.876, 0.1261, 0.3908], ["Si", 0.6329, 0.8847, 0.3886], ["Si", 0.8712, 0.6286, 0.3993], ["Si", 0.0026, 0.2525, 0.3482], ["Si", 0.2503, 0.0039, 0.3468], ["Si", 0.9962, 0.7491, 0.3492], ["Si", 0.2541, 0.5025, 0.3466], ["Si", 0.5028, 0.254, 0.3456], ["Si", 0.7557, 0.0051, 0.345], ["Si", 0.5071, 0.7559, 0.3463], ["Si", 0.7575, 0.5076, 0.3484], ["Si", 0.125, 0.125, 0.3031], ["Si", 0.375, 0.375, 0.3031], ["Si", 0.125, 0.625, 0.3031], ["Si", 0.375, 0.875, 0.3031], ["Si", 0.625, 0.125, 0.3031], ["Si", 0.875, 0.375, 0.3031], ["Si", 0.625, 0.625, 0.3031], ["Si", 0.875, 0.875, 0.3031], ["Si", 0.0, 0.0, 0.2598], ["Si", 0.25, 0.25, 0.2598], ["Si", 0.0, 0.5, 0.2598], ["Si", 0.25, 0.75, 0.2598], ["Si", 0.5, 0.0, 0.2598], ["Si", 0.75, 0.25, 0.2598], ["Si", 0.5, 0.5, 0.2598], ["Si", 0.75, 0.75, 0.2598], ["Si", 0.125, 0.375, 0.2165], ["Si", 0.375, 0.125, 0.2165], ["Si", 0.125, 0.875, 0.2165], ["Si", 0.375, 0.625, 0.2165], ["Si", 0.625, 0.375, 0.2165], ["Si", 0.875, 0.125, 0.2165], ["Si", 0.625, 0.875, 0.2165], ["Si", 0.875, 0.625, 0.2165], ["Si", 0.0, 0.25, 0.1732], ["Si", 0.25, 0.0, 0.1732], ["Si", 0.0, 0.75, 0.1732], ["Si", 0.25, 0.5, 0.1732], ["Si", 0.5, 0.25, 0.1732], ["Si", 0.75, 0.0, 0.1732], ["Si", 0.5, 0.75, 0.1732], ["Si", 0.75, 0.5, 0.1732], ["Si", 0.125, 0.125, 0.1299], ["Si", 0.375, 0.375, 0.1299], ["Si", 0.125, 0.625, 0.1299], ["Si", 0.375, 0.875, 0.1299], ["Si", 0.625, 0.125, 0.1299], ["Si", 0.875, 0.375, 0.1299], ["Si", 0.625, 0.625, 0.1299], ["Si", 0.875, 0.875, 0.1299], ["Si", 0.9988, 0.9972, 0.0844], ["Si", 0.2531, 0.2496, 0.0863], ["Si", 0.0003, 0.4969, 0.0869], ["Si", 0.2463, 0.7546, 0.0855], ["Si", 0.4961, 1.0, 0.0872], ["Si", 0.7507, 0.2519, 0.0858], ["Si", 0.4964, 0.4981, 0.0865], ["Si", 0.7486, 0.7539, 0.0868], ["Si", 0.1257, 0.3717, 0.0433], ["Si", 0.3726, 0.1199, 0.0424], ["Si", 0.1204, 0.8715, 0.0378], ["Si", 0.3714, 0.6265, 0.0442], ["Si", 0.6171, 0.3693, 0.0426], ["Si", 0.8727, 0.1252, 0.0416], ["Si", 0.6195, 0.8776, 0.044], ["Si", 0.8702, 0.6209, 0.0457], ["Si", 0.0242, 0.2259, 0.0001], ["Si", 0.2334, 0.0173, 0.9964], ["Si", 0.0054, 0.7174, 0.9987], ["Si", 0.2252, 0.5219, 0.0021], ["Si", 0.5155, 0.2225, 0.9986], ["Si", 0.7233, 0.0196, 0.001], ["Si", 0.5171, 0.7305, 0.0018], ["Si", 0.7243, 0.5173, 0.0041], ["O", 0.1293, 0.1268, 0.6477], ["Al", 0.0873, 0.9117, 0.865], ["O", 0.7236, 0.8892, 0.6786], ["Al", 0.3449, 0.3515, 0.9261], ["Al", 0.5233, 0.5495, 0.7116], ["O", 0.9212, 0.4274, 0.7227], ["O", 0.0228, 0.6872, 0.6228], ["Al", 0.1945, 0.2155, 0.7652], ["Mg", 0.3621, 0.2277, 0.705], ["O", 0.6739, 0.7616, 0.485], ["O", 0.9895, 0.938, 0.6525], ["O", 0.7737, 0.1988, 0.7347], ["O", 0.9168, 0.7193, 0.7021], ["O", 0.5466, 0.5095, 0.4813], ["O", 0.4716, 0.1404, 0.8619], ["Al", 0.6424, 0.6751, 0.772], ["Mg", 0.3629, 0.7476, 0.6658], ["Al", 0.134, 0.4092, 0.535], ["O", 0.7818, 0.4754, 0.9583], ["O", 0.2922, 0.4768, 0.958], ["O", 0.8488, 0.3652, 0.8051], ["O", 0.982, 0.2901, 0.9548], ["Al", 0.6121, 0.6181, 0.6178], ["Mg", 0.4389, 0.4585, 0.5303], ["Al", 0.8653, 0.872, 0.9242], ["Al", 0.7681, 0.7306, 0.6801], ["O", 0.6304, 0.6314, 0.9903], ["Mg", 0.3949, 0.6136, 0.9234], ["O", 0.8722, 0.8791, 0.4503], ["O", 0.5543, 0.5138, 0.6546], ["Al", 0.1909, 0.6389, 0.4984], ["Mg", 0.2933, 0.1185, 0.8697], ["O", 0.4695, 0.223, 0.5413], ["O", 0.7644, 0.6525, 0.6292], ["O", 0.8356, 0.8814, 0.7935], ["O", 0.7683, 0.2309, 0.5595], ["O", 0.4472, 0.8458, 0.54], ["Mg", 0.6745, 0.5878, 0.5166], ["O", 0.2843, 0.6603, 0.8208], ["Mg", 0.9954, 0.4198, 0.6683], ["O", 0.0398, 0.2354, 0.7698], ["O", 0.2521, 0.7172, 0.9163], ["O", 0.5499, 0.5816, 0.5663], ["Al", 0.1228, 0.0128, 0.6926], ["O", 0.2982, 0.9718, 0.9533], ["Al", 0.9991, 0.068, 0.6201], ["Mg", 0.2242, 0.2861, 0.6269], ["O", 0.1597, 0.7415, 0.5403], ["O", 0.7868, 0.6135, 0.7884], ["Al", 0.0597, 0.1157, 0.5263], ["O", 0.6405, 0.2782, 0.6298], ["O", 0.4859, 0.1363, 0.736], ["Al", 0.966, 0.434, 0.8457], ["O", 0.2727, 0.5111, 0.5179], ["O", 0.7642, 0.781, 0.8896], ["Mg", 0.8586, 0.7372, 0.8312], ["O", 0.2862, 0.6918, 0.6133], ["O", 0.62, 0.1432, 0.4466], ["Mg", 0.8382, 0.0332, 0.6921], ["Mg", 0.6745, 0.9503, 0.8099], ["Al", 0.078, 0.3189, 0.9095], ["O", 0.7354, 0.0788, 0.8507], ["O", 0.8285, 0.5134, 0.869], ["O", 0.2262, 0.2575, 0.9062], ["O", 0.9705, 0.9679, 0.8995], ["O", 0.2932, 0.1707, 0.8072], ["O", 0.367, 0.5843, 0.6987], ["Al", 0.5379, 0.3572, 0.6592], ["Mg", 0.9138, 0.1021, 0.8549], ["O", 0.2363, 0.3045, 0.5651], ["O", 0.0423, 0.7502, 0.861], ["Al", 0.239, 0.4856, 0.7097], ["O", 0.3878, 0.3814, 0.441], ["O", 0.2188, 0.0614, 0.5368], ["Al", 0.1471, 0.6561, 0.5889], ["O", 0.9423, 0.7393, 0.9497], ["Mg", 0.6358, 0.1728, 0.5133], ["Al", 0.4036, 0.9769, 0.737], ["Al", 0.6244, 0.1921, 0.8569], ["O", 0.2733, 0.3474, 0.7413], ["Al", 0.1246, 0.67, 0.8188], ["Al", 0.195, 0.7599, 0.7404], ["Mg", 0.0956, 0.6429, 0.9145], ["O", 0.654, 0.6666, 0.7147], ["O", 0.0765, 0.7867, 0.7791], ["O", 0.5078, 0.5891, 0.7663], ["Al", 0.3092, 0.1964, 0.5313], ["O", 0.7736, 0.2873, 0.4785], ["O", 0.8868, 0.3949, 0.6225], ["Al", 0.8551, 0.3367, 0.5259], ["Mg", 0.7682, 0.0418, 0.5772], ["Al", 0.3361, 0.8541, 0.9161], ["Al", 0.6014, 0.7536, 0.8742], ["Al", 0.4528, 0.1365, 0.8034], ["Mg", 0.3756, 0.8366, 0.8199], ["O", 0.1407, 0.6378, 0.4398], ["Al", 0.8993, 0.2992, 0.7552], ["O", 0.7793, 0.9473, 0.9612], ["O", 0.9943, 0.0044, 0.729], ["O", 0.1675, 0.8384, 0.6908], ["O", 0.6626, 0.316, 0.8917], ["O", 0.4863, 0.9775, 0.7918], ["O", 0.0517, 0.4991, 0.4883], ["Mg", 0.8256, 0.3437, 0.9186], ["O", 0.4764, 0.9652, 0.4701], ["O", 0.0261, 0.5459, 0.8098], ["Mg", 0.9033, 0.5541, 0.5926], ["O", 0.32, 0.8461, 0.7582], ["O", 0.4045, 0.267, 0.6463], ["O", 0.531, 0.7575, 0.6306], ["O", 0.6189, 0.77, 0.8179], ["O", 0.675, 0.0018, 0.5263], ["Mg", 0.5174, 0.169, 0.6024], ["O", 0.454, 0.7645, 0.9572], ["O", 0.5931, 0.6065, 0.9009], ["O", 0.4487, 0.9147, 0.687], ["O", 0.109, 0.6108, 0.9838], ["Al", 0.5748, 0.4509, 0.8825], ["O", 0.0282, 0.051, 0.4769], ["O", 0.0808, 0.5136, 0.5735], ["Mg", 0.774, 0.6151, 0.9196], ["O", 0.0137, 0.2817, 0.5274], ["O", 0.1472, 0.6047, 0.7322], ["O", 0.8547, 0.1323, 0.6363], ["O", 0.248, 0.0871, 0.7248], ["Mg", 0.4146, 0.5344, 0.8144], ["O", 0.9594, 0.2766, 0.8731], ["O", 0.8131, 0.4905, 0.538], ["O", 0.5538, 0.368, 0.716], ["O", 0.0684, 0.473, 0.8925], ["Mg", 0.2768, 0.8876, 0.5224], ["Al", 0.5786, 0.907, 0.6517], ["O", 0.589, 0.2328, 0.8008], ["Al", 0.5708, 0.8921, 0.5091], ["O", 0.6054, 0.0196, 0.6137], ["O", 0.4609, 0.8273, 0.8784], ["O", 0.4135, 0.4492, 0.8874], ["O", 0.6254, 0.1255, 0.9844], ["Mg", 0.9612, 0.5866, 0.748], ["Al", 0.6177, 0.2375, 0.745], ["Al", 0.7491, 0.4825, 0.8189], ["O", 0.1272, 0.1226, 0.9863], ["O", 0.4536, 0.2775, 0.9563], ["O", 0.2455, 0.2408, 0.4816], ["O", 0.1703, 0.4126, 0.666], ["Al", 0.7929, 0.2715, 0.6149], ["O", 0.0406, 0.007, 0.8224], ["O", 0.9682, 0.0496, 0.5666], ["Mg", 0.427, 0.7196, 0.5786], ["Al", 0.0233, 0.7846, 0.6656], ["Al", 0.9828, 0.9283, 0.7777], ["O", 0.285, 0.768, 0.4736], ["O", 0.247, 0.938, 0.8709], ["O", 0.5928, 0.4755, 0.8285]]}, "structure_after_r2scan": {"lattice_angstrom": [[10.88, 0.0, 0.0], [0.0, 10.88, 0.0], [0.0, 0.0, 31.41]], "sites_fractional": [["Si", 0.974, 0.9821, 0.436], ["Si", 0.277, 0.2779, 0.4321], ["Si", 0.0331, 0.5181, 0.4367], ["Si", 0.2369, 0.7404, 0.4237], ["Si", 0.5224, 0.0316, 0.4284], ["Si", 0.7331, 0.2386, 0.4305], ["Si", 0.4925, 0.4808, 0.4329], ["Si", 0.7569, 0.7852, 0.4399], ["Si", 0.1293, 0.38, 0.39], ["Si", 0.3718, 0.1297, 0.3888], ["Si", 0.1162, 0.8826, 0.3892], ["Si", 0.384, 0.6248, 0.3888], ["Si", 0.6301, 0.3801, 0.3877], ["Si", 0.8762, 0.125, 0.391], ["Si", 0.6306, 0.8838, 0.389], ["Si", 0.87, 0.6264, 0.3994], ["Si", 0.002, 0.2518, 0.3476], ["Si", 0.2489, 0.0011, 0.3463], ["Si", 0.994, 0.7466, 0.3486], ["Si", 0.2541, 0.5018, 0.3456], ["Si", 0.5012, 0.2522, 0.3457], ["Si", 0.7546, 0.0039, 0.3452], ["Si", 0.5048, 0.7545, 0.3466], ["Si", 0.7568, 0.5066, 0.3478], ["Si", 0.125, 0.125, 0.3031], ["Si", 0.375, 0.375, 0.3031], ["Si", 0.125, 0.625, 0.3031], ["Si", 0.375, 0.875, 0.3031], ["Si", 0.625, 0.125, 0.3031], ["Si", 0.875, 0.375, 0.3031], ["Si", 0.625, 0.625, 0.3031], ["Si", 0.875, 0.875, 0.3031], ["Si", 0.0, 0.0, 0.2598], ["Si", 0.25, 0.25, 0.2598], ["Si", 0.0, 0.5, 0.2598], ["Si", 0.25, 0.75, 0.2598], ["Si", 0.5, 0.0, 0.2598], ["Si", 0.75, 0.25, 0.2598], ["Si", 0.5, 0.5, 0.2598], ["Si", 0.75, 0.75, 0.2598], ["Si", 0.125, 0.375, 0.2165], ["Si", 0.375, 0.125, 0.2165], ["Si", 0.125, 0.875, 0.2165], ["Si", 0.375, 0.625, 0.2165], ["Si", 0.625, 0.375, 0.2165], ["Si", 0.875, 0.125, 0.2165], ["Si", 0.625, 0.875, 0.2165], ["Si", 0.875, 0.625, 0.2165], ["Si", 0.0, 0.25, 0.1732], ["Si", 0.25, 0.0, 0.1732], ["Si", 0.0, 0.75, 0.1732], ["Si", 0.25, 0.5, 0.1732], ["Si", 0.5, 0.25, 0.1732], ["Si", 0.75, 0.0, 0.1732], ["Si", 0.5, 0.75, 0.1732], ["Si", 0.75, 0.5, 0.1732], ["Si", 0.125, 0.125, 0.1299], ["Si", 0.375, 0.375, 0.1299], ["Si", 0.125, 0.625, 0.1299], ["Si", 0.375, 0.875, 0.1299], ["Si", 0.625, 0.125, 0.1299], ["Si", 0.875, 0.375, 0.1299], ["Si", 0.625, 0.625, 0.1299], ["Si", 0.875, 0.875, 0.1299], ["Si", 0.9995, 0.9966, 0.0845], ["Si", 0.254, 0.2484, 0.0863], ["Si", 0.0011, 0.4964, 0.087], ["Si", 0.2469, 0.7534, 0.0855], ["Si", 0.4974, 0.9987, 0.0871], ["Si", 0.7516, 0.2507, 0.0859], ["Si", 0.4972, 0.4973, 0.0865], ["Si", 0.7492, 0.7528, 0.0869], ["Si", 0.1256, 0.3699, 0.0434], ["Si", 0.3732, 0.1183, 0.0423], ["Si", 0.1205, 0.8703, 0.0377], ["Si", 0.3716, 0.6249, 0.0441], ["Si", 0.6177, 0.3676, 0.0427], ["Si", 0.8733, 0.1239, 0.0415], ["Si", 0.6205, 0.8754, 0.0436], ["Si", 0.87, 0.6191, 0.0456], ["Si", 0.0256, 0.2234, 0.0001], ["Si", 0.2344, 0.015, 0.9963], ["Si", 0.0063, 0.7151, 0.999], ["Si", 0.2257, 0.5191, 0.0022], ["Si", 0.5168, 0.2206, 0.9989], ["Si", 0.7245, 0.0177, 0.0008], ["Si", 0.5178, 0.7281, 0.0017], ["Si", 0.725, 0.515, 0.004], ["O", 0.1325, 0.1242, 0.647], ["Al", 0.0886, 0.9058, 0.8646], ["O", 0.7257, 0.8846, 0.6772], ["Al", 0.3458, 0.3486, 0.9262], ["Al", 0.5259, 0.5448, 0.7116], ["O", 0.9208, 0.421, 0.7223], ["O", 0.0239, 0.6833, 0.6208], ["Al", 0.1941, 0.2066, 0.7633], ["Mg", 0.3598, 0.2133, 0.7021], ["O", 0.6748, 0.7608, 0.4844], ["O", 0.9967, 0.9328, 0.6513], ["O", 0.7744, 0.1919, 0.7341], ["O", 0.9186, 0.7114, 0.7004], ["O", 0.5426, 0.5051, 0.4809], ["O", 0.4727, 0.135, 0.8603], ["Al", 0.6458, 0.6703, 0.7716], ["Mg", 0.3648, 0.7399, 0.6659], ["Al", 0.1316, 0.4073, 0.5302], ["O", 0.7823, 0.4721, 0.9582], ["O", 0.2914, 0.4737, 0.9579], ["O", 0.8502, 0.3591, 0.8048], ["O", 0.9829, 0.2863, 0.9546], ["Al", 0.6112, 0.6139, 0.6169], ["Mg", 0.4347, 0.4471, 0.5306], ["Al", 0.8669, 0.8696, 0.9241], ["Al", 0.7694, 0.7255, 0.679], ["O", 0.6299, 0.628, 0.9901], ["Mg", 0.3952, 0.6109, 0.9229], ["O", 0.8721, 0.8778, 0.4507], ["O", 0.5557, 0.5107, 0.6543], ["Al", 0.2128, 0.6525, 0.4998], ["Mg", 0.2949, 0.115, 0.8683], ["O", 0.4713, 0.2281, 0.5398], ["O", 0.7638, 0.6495, 0.6277], ["O", 0.8357, 0.8784, 0.7916], ["O", 0.7716, 0.2295, 0.5586], ["O", 0.4534, 0.8417, 0.5399], ["Mg", 0.6703, 0.5829, 0.5161], ["O", 0.2848, 0.6551, 0.8208], ["Mg", 0.9941, 0.4199, 0.668], ["O", 0.0397, 0.2275, 0.7689], ["O", 0.2523, 0.7146, 0.9163], ["O", 0.5465, 0.5761, 0.5658], ["Al", 0.1235, 0.0039, 0.6911], ["O", 0.2984, 0.9688, 0.9531], ["Al", 0.0017, 0.0644, 0.6197], ["Mg", 0.2253, 0.2888, 0.6247], ["O", 0.1807, 0.7486, 0.542], ["O", 0.7894, 0.6073, 0.7883], ["Al", 0.0607, 0.1099, 0.5267], ["O", 0.6434, 0.2767, 0.6288], ["O", 0.4859, 0.131, 0.7353], ["Al", 0.9681, 0.4276, 0.8456], ["O", 0.2712, 0.5094, 0.5124], ["O", 0.7663, 0.778, 0.8899], ["Mg", 0.8552, 0.7372, 0.8303], ["O", 0.2885, 0.6783, 0.6143], ["O", 0.6184, 0.1435, 0.4457], ["Mg", 0.8376, 0.031, 0.6923], ["Mg", 0.6749, 0.947, 0.8087], ["Al", 0.0799, 0.3139, 0.9093], ["O", 0.7367, 0.0735, 0.8498], ["O", 0.8301, 0.5049, 0.8692], ["O", 0.2287, 0.254, 0.9056], ["O", 0.9727, 0.9635, 0.899], ["O", 0.2943, 0.1654, 0.8054], ["O", 0.3691, 0.5774, 0.699], ["Al", 0.5401, 0.3539, 0.6588], ["Mg", 0.9155, 0.0965, 0.8534], ["O", 0.2436, 0.3144, 0.5626], ["O", 0.0421, 0.7446, 0.8605], ["Al", 0.2399, 0.4786, 0.7078], ["O", 0.3894, 0.3747, 0.4394], ["O", 0.2231, 0.0643, 0.5368], ["Al", 0.1502, 0.6537, 0.5881], ["O", 0.9441, 0.7376, 0.95], ["Mg", 0.6402, 0.1741, 0.5127], ["Al", 0.4031, 0.9681, 0.7367], ["Al", 0.6255, 0.1872, 0.8559], ["O", 0.2703, 0.3356, 0.737], ["Al", 0.1249, 0.6629, 0.8188], ["Al", 0.1957, 0.7501, 0.7398], ["Mg", 0.0968, 0.6379, 0.9146], ["O", 0.6569, 0.6622, 0.7144], ["O", 0.0757, 0.7775, 0.7782], ["O", 0.5109, 0.5854, 0.7662], ["Al", 0.3103, 0.2004, 0.5298], ["O", 0.7753, 0.2838, 0.4778], ["O", 0.8916, 0.3929, 0.6208], ["Al", 0.8603, 0.3365, 0.5243], ["Mg", 0.7712, 0.0389, 0.5765], ["Al", 0.3379, 0.8506, 0.9161], ["Al", 0.6035, 0.7499, 0.8742], ["Al", 0.454, 0.131, 0.8017], ["Mg", 0.3717, 0.8331, 0.8201], ["O", 0.1342, 0.6366, 0.4466], ["Al", 0.8997, 0.2929, 0.7548], ["O", 0.7805, 0.9482, 0.9602], ["O", 0.9957, 0.9973, 0.7277], ["O", 0.1692, 0.8288, 0.6901], ["O", 0.6631, 0.3106, 0.8912], ["O", 0.486, 0.9709, 0.7908], ["O", 0.0285, 0.4583, 0.4832], ["Mg", 0.8265, 0.3404, 0.9179], ["O", 0.4754, 0.9687, 0.4717], ["O", 0.0301, 0.5367, 0.8095], ["Mg", 0.904, 0.5521, 0.5903], ["O", 0.3198, 0.8376, 0.7578], ["O", 0.4064, 0.2641, 0.6448], ["O", 0.5314, 0.754, 0.6296], ["O", 0.6264, 0.765, 0.8181], ["O", 0.6776, 0.0022, 0.5255], ["Mg", 0.5202, 0.1681, 0.6013], ["O", 0.4553, 0.7626, 0.9569], ["O", 0.596, 0.6027, 0.9005], ["O", 0.4508, 0.9085, 0.6867], ["O", 0.1101, 0.6088, 0.984], ["Al", 0.5762, 0.4465, 0.8825], ["O", 0.0322, 0.0451, 0.4769], ["O", 0.0799, 0.5205, 0.5663], ["Mg", 0.7769, 0.6109, 0.919], ["O", 0.0159, 0.2727, 0.5305], ["O", 0.148, 0.5957, 0.7314], ["O", 0.8577, 0.1298, 0.6358], ["O", 0.2488, 0.0751, 0.7239], ["Mg", 0.4172, 0.5322, 0.814], ["O", 0.9629, 0.2704, 0.8725], ["O", 0.8103, 0.4877, 0.5374], ["O", 0.5581, 0.3643, 0.7156], ["O", 0.0693, 0.468, 0.8926], ["Mg", 0.2912, 0.8971, 0.52], ["Al", 0.5796, 0.9028, 0.6508], ["O", 0.591, 0.2266, 0.7998], ["Al", 0.5747, 0.8913, 0.5089], ["O", 0.6056, 0.0174, 0.6133], ["O", 0.4617, 0.8213, 0.8778], ["O", 0.415, 0.446, 0.8878], ["O", 0.6261, 0.1236, 0.9845], ["Mg", 0.9623, 0.5796, 0.7479], ["Al", 0.6182, 0.232, 0.7441], ["Al", 0.7507, 0.4762, 0.8189], ["O", 0.1292, 0.1212, 0.9858], ["O", 0.4554, 0.2764, 0.9565], ["O", 0.2426, 0.242, 0.4805], ["O", 0.1683, 0.4155, 0.6628], ["Al", 0.7961, 0.2698, 0.6138], ["O", 0.0417, 0.9984, 0.8215], ["O", 0.9701, 0.0408, 0.5665], ["Mg", 0.4247, 0.7161, 0.5784], ["Al", 0.0254, 0.778, 0.6644], ["Al", 0.9845, 0.9213, 0.7764], ["O", 0.2902, 0.7758, 0.4707], ["O", 0.2486, 0.9334, 0.8701], ["O", 0.5944, 0.4708, 0.8286]]}, "definitions": "The barrier for holes is the channel's valence edge less the insulator's, and that for electrons is the insulator's conduction edge less the channel's. By our own rule, the glass's valence edge passes over one filled level for every 20 anions, which in oxides usually puts it 0.2 to 0.7 eV under the highest, and with nitrogen can put it further. Its conduction edge passes over up to as many empty levels that are spread over fewer than ten atoms.", "run_times": ["r²SCAN and HSE06 on the channel's crystal in our DFT code (8 atoms): 26 s on 16 vCPUs (Intel Xeon).", "melt, quench and vibrations of the glass with PET-MAD, 6 runs (131 atoms): 1,795 to 3,274 s each on 4 vCPUs (AMD EPYC, Intel Xeon).", "r²SCAN relaxation of the glass in our DFT code, 6 runs (131 atoms): 74 to 202 s each on 16 vCPUs (AMD EPYC, Intel Xeon).", "levels of the glass in our DFT code, once with HSE06 and twice with dielectric-dependent PBE0, 6 runs (131 atoms): 227 to 406 s each on 16 vCPUs (AMD EPYC).", "melt and quench of the insulator on the channel with PET-MAD, 10 runs (242 atoms): 695 to 1,437 s each on 16 vCPUs (AMD EPYC, Intel Xeon).", "r²SCAN relaxation of the stack in our DFT code, 10 runs (242 atoms): 74 to 176 s each on 16 vCPUs (AMD EPYC)."]}